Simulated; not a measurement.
{"formula": "Co2As2O7", "space_group": "P-1", "property": "Bader charges", "method": {"name": "r²SCAN+U (U = 2.3 eV on Co), with Bader's analysis of the density", "program": "our DFT code", "known_error": "In our tests on over 100 crystals, our DFT code's and VASP's mean charges of an element differed by 0.01 e in the median, and by about 0.3 e at most, in perchlorates, where our DFT code's match a calculation with all the electrons."}, "notes": ["Sites are numbered by element in the order of the structure's list, and are given only where an element's atoms differ by 0.05 e or more.", "A Bader charge is not an oxidation state: in a salt it's usually smaller, and in an alloy it also counts how the atoms share the space.", "Our own script averages the atoms' charges, and gives any maximum of the density on a bond between two like atoms of a non-metal or metalloid to those atoms.", "The remaining notes are on the crystal's structure and ground state.", "In our tests on oxides, the gap in r²SCAN with a U missed measured ones by 0.5 eV on average, and was about as often too wide as too narrow.", "r²SCAN+U can choose the wrong magnetic order, or give one to a crystal that really has none."], "caution": "The crystal's structure or ground state is in some doubt; see the notes after the results.", "structure": {"cell": {"a": 5.338, "b": 7.686, "c": 16.084, "alpha": 82.45, "beta": 88.45, "gamma": 85.25}, "sites": [["Co", "2i", 0.0933, 0.7395, 0.2391], ["Co", "2i", 0.1184, 0.818, 0.563], ["Co", "2i", 0.2734, 0.392, 0.039], ["Co", "2i", 0.3463, 0.4011, 0.3668], ["Co", "2i", 0.4952, 0.0322, 0.1621], ["As", "2i", 0.0135, 0.7341, 0.775], ["As", "2i", 0.1965, 0.3776, 0.5761], ["As", "2i", 0.2084, 0.8214, 0.0268], ["As", "2i", 0.3781, 0.3887, 0.8285], ["As", "2i", 0.3782, 0.965, 0.3687], ["O", "1a", 0, 0, 0], ["O", "2i", 0.0593, 0.6267, 0.3611], ["O", "2i", 0.0522, 0.643, 0.0239], ["O", "2i", 0.0841, 0.2565, 0.3248], ["O", "2i", 0.0955, 0.5054, 0.7933], ["O", "2i", 0.153, 0.3288, 0.4797], ["O", "2i", 0.1434, 0.9413, 0.4398], ["O", "2i", 0.2145, 0.2459, 0.1519], ["O", "2i", 0.2658, 0.8384, 0.781], ["O", "2i", 0.248, 0.1947, 0.8256], ["O", "2i", 0.2816, 0.8387, 0.1266], ["O", "2i", 0.2756, 0.9536, 0.2711], ["O", "2i", 0.3374, 0.5668, 0.5738], ["O", "2i", 0.4037, 0.5567, 0.2457], ["O", "2i", 0.4114, 0.223, 0.6271], ["O", "2i", 0.4374, 0.4595, 0.9202], ["O", "2i", 0.4537, 0.8697, 0.6132], ["O", "2i", 0.4539, 0.8364, 0.9604]], "relaxed_in": "r²SCAN+U (U = 2.3 eV on Co)", "starting_structure": "a measured one from the Crystallography Open Database"}, "values": {"mean_charges_e": {"Co": 1.49, "As": 2.86, "O": -1.24}, "charges_of_unlike_sites_e": {"As1": 2.86, "As2": 2.88, "As3": 2.9, "As4": 2.82, "As5": 2.86, "O1": -1.3, "O2": -1.24, "O3": -1.24, "O4": -1.25, "O5": -1.26, "O6": -1.25, "O7": -1.24, "O8": -1.24, "O9": -1.23, "O10": -1.21, "O11": -1.25, "O12": -1.23, "O13": -1.24, "O14": -1.24, "O15": -1.27, "O16": -1.25, "O17": -1.23, "O18": -1.23}, "mean_basin_volumes_Å3": {"Co": 9.8, "As": 7.3, "O": 13.7}}, "ground_state": {"method": "r²SCAN+U", "program": "our DFT code", "energy_above_hull_meV_per_atom": 14, "magnetic_order": "antiferromagnetic", "kind_of_order_is_decided_in_this_method": false}, "notes_on_the_results": {"notes": ["The remaining notes are on the crystal's structure and ground state.", "The magnetic order is undecided, since the lowest states are too close to rank with confidence.", "The electrons with a U may settle in several states, and the search for others didn't end, so a lower one may have been missed."]}, "run_times": {"this_property": ["Our DFT code, r²SCAN+U single point with Bader charges (110 atoms, 36 k-points, spin-polarised): 13 min on 32 vCPUs (AMD EPYC)."]}}